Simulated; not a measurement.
{"formula": "Ba3Bi2Te2S4", "space_group": "R-3m", "property": "Seebeck coefficient against doping and temperature", "of": {"carriers": "electrons"}, "method": {"name": "Boltzmann equation at a constant relaxation time, on r²SCAN's bands with spin–orbit coupling and without rVV10", "program": "The DFT code and BoltzTraP2 26.3.1", "known_error": "In our tests on 18 doped crystals with gaps under 1 eV in r²SCAN, it missed 76 measured coefficients by 24 μV/K in the median, and nine in ten by under 100. Our checks add no k-points between the lines that a note describes, so a value can occasionally be off by several times what they show, above all where many bands cross near an edge, as in a supercell."}, "notes": ["The undoped values hang on the gap, and the coefficient above all on the assumption that electrons and holes have the same relaxation time. At 300 K they hold only for a perfect crystal, since a real one's defects can outnumber so few carriers.", "Each mass is that of one parabolic band with as many electrons and the same conductivity or Seebeck coefficient. Those are of the electrons alone, and count the undoped crystal's own among them.", "While one sign of carrier conducts, the coefficient depends on how the relaxation time changes with energy, and not on its length. The second set of values has scattering in proportion to the density of states, which in doped crystals missed measurements by more, nearly always falling short, and sometimes had the wrong sign.", "Doping only moves the Fermi level in the static crystal's bands, which is crude at 10²¹ per cm³. Phonon drag and polarons are left out, and whether the crystal can be so doped or so heated isn't calculated.", "The remaining notes are on the crystal's structure and ground state.", "The ground state's two gaps alone don't show whether spin–orbit coupling has inverted the bands.", "Without spin–orbit coupling, the gap in r²SCAN+rVV10 of a compound of Pb, Bi or Po can be far wider than the real one, as it is in PbTe and Bi₂Te₃.", "With spin–orbit coupling a gap in r²SCAN+rVV10 is usually too narrow, unless the bands are inverted, so it needn't be nearer the real one than the gap without."], "caution": "Some of these results are doubtful; see the notes after them.", "structure": {"cell": {"a": 4.408, "c": 63.337}, "sites": [["Ba", "3a", 0, 0, 0], ["Ba", "6c", 0, 0, 0.2737], ["Bi", "6c", 0, 0, 0.4491], ["Te", "6c", 0, 0, 0.1907], ["S", "6c", 0, 0, 0.0885], ["S", "6c", 0, 0, 0.3631]], "relaxed_in": "r²SCAN+rVV10", "starting_structure": "a calculated one, made by putting other elements into a structure from the Materials Project or the Crystallography Open Database and relaxing it with the learned potential PET-OMat"}, "values": {"net_doping_per_cm3": [1e+18, 1e+19, 1e+20, 1e+21], "seebeck_coefficient_microvolt_per_K": {"300 K": [-289, -107, -27, null], "600 K": [-184, -165, -64, null], "900 K": [-134, -166, -102, null]}, "seebeck_coefficient_with_scattering_by_density_of_states_microvolt_per_K": {"300 K": [-265, -86, 61, null], "600 K": [-219, -134, 34, null], "900 K": [-161, -139, 1, null]}, "seebeck_coefficient_by_axis_microvolt_per_K": {"a": {"300 K": [-290, -107, -27, null], "600 K": [-184, -165, -64, null], "900 K": [-134, -167, -102, null]}, "c": {"300 K": [-194, 4, -73, null], "600 K": [-143, -62, -94, null], "900 K": [-91, -94, -101, null]}}, "conductivity_over_relaxation_time_1e18_per_ohm_m_s": {"300 K": [0.19, 1.7, 7.0, null], "600 K": [0.41, 1.4, 6.8, null], "900 K": [1.0, 1.5, 6.4, null]}, "conductivity_over_relaxation_time_by_axis_1e18_per_ohm_m_s": {"a": {"300 K": [0.29, 2.5, 10, null], "600 K": [0.61, 2.1, 10, null], "900 K": [1.5, 2.3, 9.6, null]}, "c": {"300 K": [0.0018, 0.0057, 0.011, null], "600 K": [0.0016, 0.0038, 0.0082, null], "900 K": [0.0023, 0.0031, 0.0076, null]}}, "undoped_seebeck_coefficient_microvolt_per_K": {"300 K": -197, "600 K": -146, "900 K": -126}, "undoped_seebeck_coefficient_with_scattering_by_density_of_states_microvolt_per_K": {"300 K": -327, "600 K": -216, "900 K": -162}, "undoped_seebeck_coefficient_by_axis_microvolt_per_K": {"a": {"300 K": -197, "600 K": -146, "900 K": -126}, "c": {"300 K": -267, "600 K": -140, "900 K": -89}}, "undoped_conductivity_over_relaxation_time_1e18_per_ohm_m_s": {"300 K": 0.021, "600 K": 0.35, "900 K": 0.98}, "undoped_conductivity_over_relaxation_time_by_axis_1e18_per_ohm_m_s": {"a": {"300 K": 0.032, "600 K": 0.52, "900 K": 1.5}, "c": {"300 K": 0.00019, "600 K": 0.0013, "900 K": 0.0022}}, "undoped_carriers_of_each_sign_per_cm3": {"300 K": 7.9e+16, "600 K": 1.7e+18, "900 K": 6.8e+18}, "fermi_level_above_the_conduction_band_bottom_eV": {"300 K": [-0.03, 0.06, 0.3, null], "600 K": [-0.06, 0.03, 0.27, null], "900 K": [-0.06, 0.0, 0.23, null]}, "conductivity_mass_in_electron_masses": {"300 K": [0.15, 0.17, 0.4, null], "600 K": [0.19, 0.2, 0.41, null], "900 K": [0.25, 0.26, 0.44, null]}, "seebeck_mass_in_electron_masses": {"300 K": [0.21, 0.18, 0.2, null], "600 K": [0.18, 0.17, 0.24, null], "900 K": [0.19, 0.19, 0.27, null]}, "highest_power_factor_over_relaxation_time_1e10_W_per_m_K2_s": {"300 K": 2.3, "600 K": 5.1, "900 K": 8.6}, "doping_at_that_power_factor_per_cm3": {"300 K": 4e+18, "600 K": 3e+20, "900 K": 3e+20}, "seebeck_coefficient_at_that_power_factor_microvolt_per_K": {"300 K": -171, "600 K": -62, "900 K": -82}, "with_a_coefficient_of_at_least_100_microvolt_per_K": {"highest_power_factor_over_relaxation_time_1e10_W_per_m_K2_s": {"600 K": 3.9, "900 K": 6.9}, "doping_at_that_power_factor_per_cm3": {"600 K": 1e+19, "900 K": 1e+20}, "seebeck_coefficient_at_that_power_factor_microvolt_per_K": {"600 K": -155, "900 K": -100}}, "gap_of_these_bands_eV": 0.21}, "ground_state": {"method": "r²SCAN+rVV10", "program": "dft", "energy_above_hull_meV_per_atom": 29, "magnetic_order": "none"}, "notes_on_the_results": {"notes": ["The undoped crystal's own electrons and holes change the coefficient by 10 μV/K or more up to 10¹⁸ per cm³ at 600 K and up to 10¹⁹ at 900 K, and the second set's often at heavier doping and lower temperature too. Those values hang on the gap, and on giving electrons and holes the same relaxation time. r²SCAN usually makes a gap too narrow. HSE06 gives these bands a gap of 0.33 eV.", "The bands have a gap of 0.21 eV, against a gap of 0.96 eV without spin–orbit coupling.", "The sums count the calculated bands' states within 1.2 eV of the band edges, with BoltzTraP2's limit on the Fermi function's argument (fd._FD_XMAX) set to 60. For the second set, our script finds the mean squared velocity at each energy in bins of 0.005 meV, on up to eight randomly shifted k-meshes.", "BoltzTraP2 interpolated the bands from 435 k-points that symmetry leaves distinct, and misses further points near the edges by about 1 meV. The crystal's lattice planes lie up to 21.1 Å apart, so each k-point near a band edge was put on a line of 16 across the zone, at right angles to those planes. As a check, the sums were repeated with lines of half as many, and with a Fourier series that is smoother from one line to the next, and on a coarser mesh of the interpolated bands, each time with other random shifts. That changes the given tables of Seebeck coefficients and conductivities by 3% or less, with a coefficient's size taken as at least 86 μV/K and at most 500.", "A null Seebeck coefficient at one doping is where the Fermi level would lie over 0.5 eV beyond the gap, which wasn't calculated.", "The values without an axis are for grains of all orientations side by side. It can conduct under 5% as well along c as it does at best, so the coefficient there is of little use, and a few carriers of the other sign can set it.", "The highest power factor is sought among the dopings of 10¹⁷ to 10²¹ per cm³ that give the coefficient the carriers' own sign, and leave the Fermi level within 0.5 eV of the gap. At 600 and 900 K its coefficient is under 100 μV/K in size, so the carriers' own conduction of heat would leave a poor thermoelectric."]}, "run_times": {"this_property": ["r²SCAN single point, 2 runs (11 atoms): 9 s (25 k-points) and 14 s (169 k-points) on 4 vCPUs (AMD EPYC).", "r²SCAN single point with band energies (11 atoms, 100 k-points, bands at 58 k-points): 11 s on 16 vCPUs (AMD EPYC).", "r²SCAN single point with band energies (11 atoms, 100 k-points, bands at 7 k-points): 16 s on 4 vCPUs (AMD EPYC).", "r²SCAN+SOC single point with band energies, 4 runs (11 atoms, 64 k-points): from 9 s (bands at 21 k-points) to 40 s (bands at 32 k-points) on 16 vCPUs, summing to 82 s.", "r²SCAN+SOC single point with band energies, 2 runs (11 atoms, 64 k-points, bands at 188 k-points): 66 s to 2.2 min each on 16 vCPUs (Intel Xeon).", "BoltzTraP2, band interpolation and Boltzmann transport, 4 runs (11 atoms, 5 bands): from 12 s (223 irreducible k-points) to 21 s (435 irreducible k-points) on 4 vCPUs (AMD EPYC), summing to 69 s.", "Together these used 85 vCPU-minutes."]}}